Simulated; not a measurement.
{"formula": "Sc2ZrPt2", "space_group": "P4/mbm", "property": "electric field gradients and quadrupole couplings", "method": {"name": "r²SCAN", "program": "dft", "known_error": "These runs use's own PAW data, which differ from the ground state's."}, "notes": ["The gradients are for atoms at rest. Vzz is the tensor's principal value of largest size. A coupling is the size of eQVzz/h, for the isotope's tabulated quadrupole moment Q (Stone, IAEA, INDC(NDS)-0833, 2021).", "Spin–orbit coupling is left out, which can move the gradients at and beside Pt. In our tests it moved some heavy elements' by next to nothing, and Bi's in Bi₂Se₃ by over half.", "We haven't compared a gradient at Pt with measurement, so the known error doesn't cover it."], "caution": "Some of these results are doubtful; see the notes after them.", "values": {"sites": {"Sc": {"Vzz_1e21_V_per_m2": -3.11, "asymmetry": 0.89, "isotope": "45Sc", "quadrupole_coupling_size_MHz": 16.5, "highest_NQR_line_MHz": 3.24}, "Zr": {"Vzz_1e21_V_per_m2": 8.0, "asymmetry": 0.0, "isotope": "91Zr", "quadrupole_coupling_size_MHz": 34.0, "highest_NQR_line_MHz": 10.2}, "Pt": {"Vzz_1e21_V_per_m2": -17.5, "asymmetry": 0.31, "Vzz_axis": "at right angles to c (towards a neighbouring Pt)"}}}, "structure": {"cell": {"a": 7.272, "c": 3.728}, "sites": [["Sc", "4g", 0.1621, 0.6621, 0], ["Zr", "2b", 0, 0, 0.5], ["Pt", "4h", 0.362, 0.862, 0.5]], "relaxed_in": "r²SCAN", "starting_structure": "a calculated one from the Alexandria database"}, "ground_state": {"method": "r²SCAN", "program": "dft", "energy_above_hull_meV_per_atom": 102, "magnetic_order": "none"}, "notes_on_the_results": {"notes": ["By Löwdin's projections in the DFT code, Pt's d orbitals hold 9.00 electrons, and dxy + dx²−y² − (dxz + dyz)/2 − dz² is −0.01, with z along the axis of Vzz. These counts move charge from anions to cations, so they compare only between sites with like neighbours, and to about 0.03 electron. A positive imbalance makes Vzz more positive, but uneven p orbitals, which aren't counted, often outweigh it.", "The gradient at Pt is what is left of large parts that cancel.", "At Sc and Zr, a coarser mesh of k-points may change the gradient by up to a quarter, or by 0.04 × 10²¹ V/m² where it is small.", "Where the asymmetry is near 1, Vzz's sign and axis say little."]}, "run_times": {"this_property": ["r²SCAN single point with electric field gradients (10 atoms, 1,920 k-points): 44 s on 4 vCPUs (Intel Xeon).", "r²SCAN single point with electric field gradients on a coarser k-mesh as a check (10 atoms, 980 k-points): 39 s on 4 vCPUs (Intel Xeon).", "r²SCAN single point (10 atoms, 448 k-points): 48 s on 4 vCPUs (Intel Xeon).", "Together these used 8.7 vCPU-minutes."]}}